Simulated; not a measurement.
{"formula": "MnSn2S4", "space_group": "Imma", "property": "a calculation that gave no result", "of": {"calculation": "a search for hops corrected by DFT", "settings": {"ion": "S", "by": "interstitial", "directions": 3}}, "method": {"name": "a search for hops corrected by DFT, for the crystal as relaxed in r²SCAN", "program": "UPET 0.3.1, and the DFT code"}, "notes": ["The remaining notes are on the crystal's structure and ground state.", "Without a U, r²SCAN can turn an insulating sulfide or selenide with moments into a metal, as r²SCAN did GaV₄S₈ in our tests, though most such metals had no gap in HSE06 either.", "r²SCAN can give a metal moments that are too large, or that the real one lacks, and can choose the wrong order."], "structure": {"cell": {"a": 7.44, "b": 8.644, "c": 9.772}, "sites": [["Mn", "4c", 0.25, 0.25, 0.25], ["Sn", "4a", 0, 0, 0], ["Sn", "4e", 0, 0.25, 0.6846], ["S", "8h", 0, 0.0585, 0.2609], ["S", "8i", 0.2274, 0.25, -0.0144]], "relaxed_in": "r²SCAN", "starting_structure": "a calculated one from the Alexandria database"}, "ground_state": {"method": "r²SCAN", "program": "dft", "energy_above_hull_meV_per_atom": 112, "magnetic_order": "ferromagnetic"}, "notes_on_the_results": {"notes": ["No barrier is given for interstitial S in all three directions, since DFT didn't settle the saddle in 10 steps from the learned potential's structure. The search ran in the learned potential PET-OMat, in a supercell of 56 atoms that repeats every 11.4 Å, with the crystal's lattice held. The interstitial is neutral, since the crystal is a metal. As the potential relaxes it in this supercell, without DFT, the interstitial can rest in several forms. Form A is a pair of S atoms 2.12 Å apart that share one S1 site. Form B, which is 0.11 eV higher, is a pair of S atoms 1.94 Å apart that share one S2 site. Form C, which is 0.16 eV higher, is at (0.50, 0.01, 0.04), with 2 Sn at 2.73 to 2.84 Å and 1 S at 2.08 Å. Form D, which is 0.51 eV higher, is at (0.06, 0.16, 0.75), with 2 Sn at 2.69 to 2.77 Å and 1 S at 2.06 Å (1 atom of Sn has moved 1.6 Å). In r²SCAN, form C is the lowest, and form B is 0.19 eV higher and form A is 0.31 eV higher. Energies are counted from the interstitial's lowest form, and the potential's values, in the same supercell, are in brackets. Those values, all of the potential's other figures below and the lengths of the hops come from structures that the potential relaxed and DFT didn't. The potential's figures are counted from its own lowest form, which it puts 0.16 eV below the one that is lowest in r²SCAN. The interstitial's hops calculated in r²SCAN are one from form C to form A, in which 2 atoms move together, by 2.09 and 1.08 Å, with its saddle at 0.48 eV (0.39); one from form A to form A, in which 3 atoms move together, by 1.66, 1.10 and 1.08 Å, at 0.61 eV (0.44); one from form B to form B, in which the interstitial only turns in place, 2 atoms moving by 1.19 and 1.19 Å, at 0.73 eV (0.70); one from form C to form B, in which 2 atoms move together, by 2.72 and 0.95 Å, at 0.94 eV (0.66); one from form B to form A, in which 3 atoms move together, by 2.49, 1.08 and 0.95 Å, at 1.39 eV (0.73). DFT's steps broke off before they had settled the saddle at 0.94 eV, so that energy is only the last step's, and is no result. The potential's own energies, on structures that it relaxed and DFT didn't, give 0.70 eV in this supercell. DFT has no energy for the saddle that limits the path, so none of its figures counts as a value. In the supercell the potential has 0.44 eV for the saddle that limits its own easiest path, and on the same structures, with no atom moved, a second potential, MACE-MPA-0, has 0.36 eV."]}, "run_times": {"this_calculation": ["The learned potential PET-OMat, relaxations and nudged elastic bands for an interstitial's hops, then single points of the smaller cell in MACE-MPA-0 (57 atoms, at least 22 paths, minima and saddles relaxed again with 281 atoms): 2.6 h on 16 vCPUs (AMD EPYC).", "The learned potential PET-OMat, finite-difference Hessian to precondition DFT's steps, 8 runs (57 atoms): 27 to 41 s each on 4 vCPUs, summing to 4.2 min.", "r²SCAN single point, 58 runs (57 atoms, 4×4×4 k-mesh, spin-polarised): 95 s to 12 min each on 16 vCPUs, summing to 5.9 h.", "Together these used 136 vCPU-hours."]}}